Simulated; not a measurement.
{"material": "amorphous C₄₃H₂₉N₁₅Si₁₃ at 1.940 g/cm³", "nominal_atomic_percent": {"C": 43.0, "H": 29.0, "N": 15.0, "Si": 13.0}, "how_its_cells_were_made": "Learned potentials (NEPs) cooled 6 melts of about 126 atoms (starting temperature 3700 to 4000 K) at 8.1 to 35 K/ps, at the stated density. Of several coolings of each, the amorphous one of lowest energy was annealed by the learned potential PET-MAD. The amorphous ones were 6 from NEP89. VASP, in r²SCAN+rVV10 without spin, then relaxed each glass's atoms at 0 K. Springs hindered gas molecules from forming while it was hot. The density is an input. So fast a quench leaves far more dangling bonds than a real film has, and the composition may really crystallise or unmix.", "remarks": ["Some of these results are doubtful; see the notes after them."], "cell": "Number 1 of 6. One cell's values scatter about the glass's.", "atoms_in_the_cell": {"C": 54, "H": 37, "N": 19, "Si": 16}, "structure": {"method": "A learned potential's quench, last relaxed in r²SCAN+rVV10 by our DFT code.", "cubic_cell_side_angstrom": 10.625, "positions_angstrom": {"C": [[4.38, 0.32, 7.61], [3.13, 2.42, 7.03], [7.28, 4.53, 3.53], [9.21, 9.84, 10.62], [3.97, 1.65, 7.94], [8.98, 8.34, 0.2], [9.58, 8.27, 7.17], [10.13, 2.55, 6.15], [8.23, 0.07, 10.24], [5.68, 1.13, 9.36], [4.78, 3.76, 4.35], [9.22, 2.05, 7.11], [8.04, 2.74, 5.18], [6.1, 9.33, 8.54], [2.02, 6.31, 6.54], [0.77, 3.63, 3.89], [8.23, 1.12, 9.21], [9.4, 1.57, 8.45], [0.02, 1.57, 9.07], [9.41, 2.92, 4.97], [7.92, 2.22, 6.54], [6.86, 2.05, 7.39], [4.62, 2.1, 9.04], [9.23, 5.92, 6.63], [1.47, 3.37, 5.06], [7.67, 5.17, 10.48], [5.37, 10.58, 8.46], [4.38, 3.4, 9.7], [7.0, 1.53, 8.69], [8.32, 5.37, 1.2], [0.12, 1.13, 10.48], [5.76, 2.72, 4.33], [0.88, 2.77, 6.18], [7.16, 5.46, 8.11], [7.73, 5.69, 6.81], [10.05, 3.38, 3.83], [8.03, 5.59, 9.23], [5.81, 5.0, 8.31], [0.28, 1.99, 0.85], [5.56, 4.32, 9.53], [6.44, 3.89, 1.29], [1.27, 1.87, 8.51], [4.96, 0.25, 4.25], [0.01, 10.28, 0.03], [7.63, 5.71, 4.37], [6.98, 5.54, 5.68], [7.05, 3.24, 4.3], [9.6, 7.33, 6.21], [5.43, 1.38, 4.35], [3.79, 3.85, 3.34], [1.67, 2.33, 7.28], [3.89, 7.84, 7.91], [6.49, 4.4, 10.59], [7.36, 4.54, 2.1]], "H": [[9.34, 8.02, 8.2], [9.78, 5.67, 7.54], [5.78, 0.91, 10.43], [4.0, 10.38, 6.77], [6.23, 8.94, 5.58], [3.34, 2.08, 6.01], [8.03, 9.54, 4.87], [4.17, 3.26, 0.14], [3.43, 3.47, 7.04], [0.42, 10.0, 1.0], [1.49, 5.42, 6.18], [1.28, 4.0, 3.02], [8.99, 6.05, 9.08], [8.72, 5.81, 4.41], [9.91, 7.87, 10.46], [7.05, 9.4, 9.03], [9.75, 9.33, 6.99], [9.31, 4.87, 1.22], [2.52, 3.6, 5.09], [4.45, 8.07, 7.01], [0.62, 9.74, 9.92], [9.59, 5.19, 5.89], [0.33, 3.06, 0.67], [2.98, 8.45, 7.92], [5.69, 3.2, 1.66], [9.49, 3.54, 2.91], [8.22, 8.05, 10.09], [5.87, 2.29, 7.04], [7.23, 10.37, 10.51], [2.1, 1.66, 9.19], [0.58, 9.39, 5.69], [6.22, 8.81, 7.59], [1.81, 1.29, 4.37], [3.48, 3.83, 9.27], [6.65, 7.13, 10.23], [0.34, 1.65, 1.88], [1.28, 6.94, 7.04]], "N": [[4.58, 8.76, 2.37], [0.39, 9.27, 4.7], [1.38, 6.49, 0.84], [4.17, 6.26, 4.63], [2.69, 5.85, 9.46], [6.95, 7.48, 2.31], [4.76, 5.15, 7.32], [5.81, 8.31, 4.9], [3.41, 2.93, 2.48], [8.28, 8.78, 4.25], [2.07, 0.68, 3.6], [1.74, 8.88, 2.24], [9.97, 7.34, 2.85], [1.95, 6.45, 3.54], [3.02, 8.82, 4.75], [5.74, 7.44, 10.52], [3.39, 8.39, 10.57], [4.11, 6.21, 1.61], [3.39, 0.37, 1.14]], "Si": [[9.8, 8.1, 4.45], [4.58, 9.13, 4.05], [1.01, 5.65, 9.97], [5.4, 7.46, 1.58], [3.34, 6.12, 7.85], [3.04, 6.72, 0.32], [3.24, 9.36, 1.37], [2.71, 7.11, 4.99], [8.59, 7.22, 1.7], [5.14, 5.17, 5.55], [7.07, 7.6, 4.0], [1.78, 9.62, 3.8], [1.04, 7.27, 2.34], [3.46, 5.68, 3.14], [4.78, 8.32, 9.44], [3.12, 1.32, 2.42]]}}, "density": {"method": "It's an input.", "g_per_cm3": 1.94}, "pressure": {"method": "The static pressure at that density, in r²SCAN+rVV10 by our DFT code.", "known_error": "It was within 1.5 GPa of VASP's in 19 films. It depends on the quench, and isn't a prediction of a deposited film's stress.", "gpa": 2.1}, "thermal_conductivity": {"method": "Calculated by the harmonic theory of Allen and Feldman, in r²SCAN+rVV10 without spin, by our plane-wave PAW DFT code. That relaxed the cell's atoms again at its volume, to 0.003 eV/Å, and found its force constants by perturbation theory, at 500 eV and the k-point (¼, ¼, ¼). They were interpolated to 4×4×4 wavevectors. The long-ranged forces of the Born charges are left out in this cell, where the filled and empty levels at that k-point, which may be a defect's, lie within 0.5 eV, and the levels there are smeared by 0.05 eV. A mode's diffusivity sums its couplings to the others by the heat flux, and we gave that sum's delta function a Gaussian's standard deviation of 2.2 meV, which is four spacings of the lower half of the modes. The modes have Bose–Einstein statistics, and the structure is frozen at every temperature. Anharmonicity, the long free paths of sound waves, any electrons' heat and a film's interfaces are left out.", "known_error": "It failed its check, and can read far too low. For 17 films of silicon nitride, silicon and carbon at room temperature, it gave a median 0.7 of the measured value, and 0.4 to 1.0 for eight in ten. It told them apart no better than one constant does. Hydrogenated silicon came out at a third of the measured value, and a bulk diamond-like carbon at under a tenth. Three carbon films read 0.8 to 1.5 at room temperature, and 0.4 to 0.9 at 100 K.", "at_300_k_w_per_m_k": 0.745, "along_x_y_and_z_at_300_k_w_per_m_k": [0.778, 0.612, 0.846], "by_temperature_w_per_m_k": {"100 K": 0.324, "150 K": 0.472, "200 K": 0.587, "250 K": 0.676, "300 K": 0.745, "400 K": 0.842, "500 K": 0.903, "600 K": 0.943}}, "notes_on_the_results": {"remarks": ["The cells together hold free molecules, which a real film might lose: 1 C2H6."]}, "run_times": ["r²SCAN+rVV10 relaxation, perturbation theory and Allen–Feldman sums in our DFT code (126 atoms): 675 s on 16 vCPUs (AMD EPYC)."]}